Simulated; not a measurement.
{"formula": "GaP", "space_group": "F-43m", "property": "the elastic constants, and the bulk, shear and Young's moduli", "method": {"name": "small strains, starting from the crystal as relaxed in PBE", "program": "our DFT code", "run_in": "PBE", "as_run": ["Our DFT code strained the relaxed crystal, in PBE."], "in_general": "The cell is strained slightly along each independent direction, its atoms are relaxed, and the elastic constants are read from the stresses, in the ground state's own method and magnetic order. The moduli are Hill's means for a dense polycrystal at 0 K. They say how a perfect crystal gives at first, and nothing of when it yields or breaks. Our DFT code, VASP or ABINIT gives the forces and stresses, and our own scripts fit the constants to them. Outside our DFT code they also relax the atoms, and they correct VASP's stress for its cutoff."}, "notes": ["Our DFT code strained the relaxed crystal, in PBE."], "structure": {"cell": {"a": 5.506}, "sites": [["Ga", "4a", 0, 0, 0], ["P", "4c", 0.25, 0.25, 0.25]], "relaxed_in": "PBE", "starting_structure": "a measured one from the Crystallography Open Database"}, "values": {"bulk_modulus_in_GPa": 77, "shear_modulus_in_GPa": 51, "Young's_modulus_in_GPa": 126}, "notes_on_the_results": {"notes": ["Elastic constants in GPa (atoms relaxed under strains of about 1%): C₁₁ = 125, C₁₂ = 52.5, C₄₄ = 64.6.", "A polycrystal, by Hill's mean: bulk modulus 76.8 GPa, shear modulus 51.3 GPa, Young's modulus 126 GPa, Poisson's ratio 0.23."]}, "run_times": {"this_calculation": ["Our DFT code, PBE relaxation in a fixed cell for the elastic constants, 2 runs (2 atoms, 432 k-points, 3 steps): 7 s each on 4 vCPUs (Intel Xeon)."]}}